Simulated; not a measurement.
{"formula": "Sc4Rh2PtSn", "space_group": "R-3m", "property": "orbital make-up of the electronic states", "method": {"name": "r²SCAN, with Löwdin's projections of the states", "program": "our DFT code", "known_error": "In our tests on 61 crystals, our DFT code and VASP agreed within 0.05 eV on a centre and 1 point on a share nine times in ten, but another choice of orbitals often changes a share by 10 to 60% of itself, and typically moves a centre by 0.1 eV, or by 0.3 for an early metal's d and 0.7 for a metal's p."}, "notes": ["Our DFT code projects the states on free atoms' orbitals, made orthogonal by Löwdin's method, and our own script averages over energy, so counts and shares are approximate.", "A shell's centre is the mean energy of the middle 80% of its filled states, over all its element's atoms, and its marks are the means around their 10% and 90% points. Its count includes its share of the bonds, so a formally empty shell has one too.", "Energies are from the Fermi level, and states are counted down to −12 eV, or −17 for Sc 3d, Sn 5s and Sn 5p. A shell may have gaps between its marks, so its centre is a mean and needn't be a level. Weight in a distant band can pull a mark far out, and the centre too.", "Densities of states are of both spins, and are converged to about 5%, except beside narrow peaks and in dips. Those at the Fermi level are averaged over about 0.1 eV, so beside a steep edge they take in its tail.", "The rest of the states lies in shells that aren't named, such as most elements' outer s, or in no orbital, as between the atoms. Most metals' empty p shells aren't projected on, so their neighbours' counts and shares take in part of that weight.", "The d shell of Sc is wide enough to take in part of the neighbours' states, so its weight in the filled states and at the Fermi level can be too high.", "These states are calculated without spin–orbit coupling, which would split Pt 5d and Sn 5p."], "structure": {"cell": {"a": 4.689, "c": 23.078}, "sites": [["Sc", "6c", 0, 0, 0.1183], ["Sc", "6c", 0, 0, 0.3698], ["Rh", "6c", 0, 0, 0.2472], ["Pt", "3a", 0, 0, 0], ["Sn", "3b", 0, 0, 0.5]], "relaxed_in": "r²SCAN", "starting_structure": "a calculated one from the Alexandria database"}, "values": {"filled_shells": {"Sc 3d": {"electrons_per_atom": 1.8, "centre_eV": -2.59, "lower_mark_eV": -4.7, "upper_mark_eV": -0.6}, "Rh 4d": {"electrons_per_atom": 8.5, "centre_eV": -2.51, "lower_mark_eV": -3.8, "upper_mark_eV": -1.2}, "Pt 5d": {"electrons_per_atom": 9.0, "centre_eV": -4.08, "lower_mark_eV": -4.6, "upper_mark_eV": -2.5}, "Sn 5s": {"electrons_per_atom": 1.4, "centre_eV": -8.21, "lower_mark_eV": -9.0, "upper_mark_eV": -3.5}, "Sn 5p": {"electrons_per_atom": 3.2, "centre_eV": -3.11, "lower_mark_eV": -4.8, "upper_mark_eV": -0.8}}, "states_at_the_fermi_level_per_eV_per_atom": 0.4, "mean_states_per_eV_per_atom_in_ranges_from_the_fermi_level": {"−1.5 to 0 eV": 0.51, "−0.3 to 0 eV": 0.54, "0 to 0.3 eV": 0.55, "0 to 1.5 eV": 1.01}, "shares_at_the_fermi_level_percent": {"Sc 3d": 41, "Rh 4d": 29, "Sn 5p": 9, "Pt 5d": 7, "Sn 5s": 1, "the rest": 13}, "states_at_the_fermi_level_per_eV_per_atom_of_its_element": {"Sc 3d": 0.33, "Rh 4d": 0.46, "Pt 5d": 0.24, "Sn 5s": 0.02, "Sn 5p": 0.28}}, "ground_state": {"method": "r²SCAN", "program": "our DFT code", "energy_above_hull_meV_per_atom": 100, "magnetic_order": "none"}, "notes_on_the_results": {"notes": ["Within 1.5 eV of the Fermi level the density of states, per eV and atom and averaged over about 0.1 eV, is highest (2.12) at the upper end of that range. Within 1.5 eV of the Fermi level it is lowest (0.35) at −1.45 eV."]}, "run_times": {"this_property": ["Our DFT code, r²SCAN single point with density of states (8 atoms, 9×9×9 k-mesh, 17×17×17 k-mesh for the density of states): 24 s on 16 vCPUs (AMD EPYC)."]}}